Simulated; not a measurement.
{"formula": "AgFeSe2", "space_group": "I-42d", "property": "relaxed structure and ground state", "method": {"name": "PBE0", "program": "dft", "in_general": "The crystal is relaxed with density functional theory in a plane-wave PAW code, using PBE0, a hybrid functional with a quarter of exact exchange, with spin. DFT starts from a learned potential's guess (PET-MAD or PET-OMat) where that lies near the starting structure, and from the starting structure too where the guess goes far. A few collinear magnetic orders are tried wherever a moment survives, and the relaxation keeps the starting symmetry unless such an order lowers it. All this is at 0 K, for perfectly ordered crystals, without zero-point energy, spin–orbit coupling, a Hubbard U or long-range dispersion forces. Here r²SCAN relaxes each crystal first and searches its magnetic orders. PBE0 then relaxes it again on a coarser k-mesh, and its energy is corrected to the usual mesh by the change that r²SCAN shows between the two. In HSE06, where we tested it, that leaves an error of about 2 meV per atom in an insulator, and up to 20 in a metal. Where both functionals give a crystal no moments and a gap of over 0.15 eV, and r²SCAN shows that the coarser mesh displaces its structure, that is corrected in the same way."}, "caution": "Some of these results are doubtful; see the notes after them.", "structure": {"cell": {"a": 5.967, "c": 11.063}, "sites": [["Ag", "4a", 0, 0, 0], ["Fe", "4b", 0, 0, 0.5], ["Se", "8d", 0.2892, 0.25, 0.125]], "relaxed_in": "PBE0", "starting_structure": "a calculated one from the Alexandria database", "before_relaxation": {"space_group": "I-42d", "cell": {"a": 5.92, "c": 11.084}, "sites": [["Ag", "4a", 0, 0, 0], ["Fe", "4b", 0, 0, 0.5], ["Se", "8d", 0.2869, 0.25, 0.125]]}}, "values": {"volume_Å3_per_atom": 24.62, "density_g_per_cm3": 5.42, "formation_energy_eV_per_atom": -0.41, "band_gap_eV": 2.41, "least_direct_gap_eV": 2.51, "magnetic_order": "antiferromagnetic", "net_spin_moment_μB_per_formula_unit": 0.0, "largest_atomic_spin_moment_μB": 3.74}, "notes_on_the_results": {"notes": ["Relaxed AgFeSe₂: space group I-42d, 8 atoms in the primitive cell, 24.62 Å³ per atom, 5.42 g/cm³", "Neighbours: Ag has 4 Se at 2.67 Å [AgSe₄ tetrahedron, angles 106 to 118°]. Fe has 4 Se at 2.39 Å [FeSe₄ tetrahedron]. Se has 2 Fe at 2.39 Å (117° apart) and 2 Ag at 2.67 Å.", "Formation energy: −0.410 eV per atom, from fcc Ag (space group Fm-3m), ferromagnetic bcc Fe (space group Im-3m) and trigonal Se (space group P3_121).", "Magnetism: antiferromagnetic, with no net moment. Spins are opposed in all of the Fe–Fe pairs at 4.07 Å. The spins form alternating (001) layers, 2.8 Å apart. The moments within atomic spheres, whose radii are about 0.4 of each atom's shortest bond and so grow with it, are Fe ±3.74 μB. r²SCAN searched the magnetic orders from 11 collinear starts, and its best with opposed spins was then relaxed in PBE0, as were parallel spins. In PBE0 it lies 334 meV per Fe below them. On PBE0's own k-mesh, which can miss the band edges, the parallel state's gap is 0.92 eV, against this one's 2.56. In r²SCAN itself, the best order with opposed spins lies 432 meV per Fe below parallel spins. The parallel state has little or no gap there.", "r²SCAN had relaxed the crystal to 24.02 Å³ per atom.", "In our tests HSE06 gave gaps of over 1 eV to several magnetic chalcogenides of V to Ni that may really be metals. So this one's gap may be false too, and its energy and structure are less sure than usual.", "Band gap (PBE0): 2.41 eV, indirect, from the zone-boundary point k = (0.5, 0.5, 0) to the zone-boundary point k = (0, 0, 1). The least direct gap is 2.51 eV, at the zone-boundary point k = (0.5, 0.5, 0). On this structure r²SCAN's gap is 0.71 eV, and its least direct gap is 0.98 eV. Here k is in the reciprocal axes of the conventional cell."], "on_the_method": {"caveats": ["In our tests HSE06 gave gaps of over 1 eV to several magnetic chalcogenides of V to Ni that may really be metals. So this one's gap may be false too, and its energy and structure are less sure than usual."]}}, "run_times": {"this_calculation": ["The learned potential PET-OMat, first guess at the structure, which DFT may not use (8 atoms): 9 s on 4 vCPUs (AMD EPYC).", "r²SCAN single point, 16 runs (8 atoms): from 8 s (200 k-points, light settings) to 33 s (432 k-points, spin-polarised) on 4 vCPUs (AMD EPYC), summing to 3.9 min.", "r²SCAN single point, 4 runs (16 atoms, spin-polarised, light settings): from 16 s (100 k-points) to 37 s (108 k-points) on 16 vCPUs (AMD EPYC), summing to 94 s.", "r²SCAN relaxation, 2 runs (8 atoms, spin-polarised, 5 steps): 9 s (5×5×5 k-mesh) and 10 s (200 k-points) on 16 vCPUs (AMD EPYC).", "PBE0 single point, 3 runs (8 atoms, spin-polarised): from 57 s (32 k-points) to 81 s (75 k-points) on 16 vCPUs, summing to 3.3 min.", "PBEsol+U single point (8 atoms, 16 k-points, spin-polarised): 5 s on 4 vCPUs (AMD EPYC).", "PBE0 single point, 2 runs (8 atoms, 75 k-points, spin-polarised): 3.6 to 10 min each on 16 vCPUs.", "PBEsol+U single point, 3 runs (8 atoms, 16 k-points, spin-polarised): 6 to 26 s each on 4 vCPUs (AMD EPYC), summing to 40 s.", "PBEsol+U search for the lowest filling of the orbitals (8 atoms, 16 k-points, spin-polarised, light settings): 98 s on 4 vCPUs (AMD EPYC).", "PBE0 relaxation, 2 runs (8 atoms, 75 k-points, spin-polarised, 5 steps): 2.5 to 2.9 min each on 16 vCPUs.", "r²SCAN single point (8 atoms, 432 k-points, spin-polarised): 67 s on 4 vCPUs (AMD EPYC).", "r²SCAN single point with band energies (8 atoms, 200 k-points, bands at 98 k-points, spin-polarised): 21 s on 16 vCPUs (Intel Xeon).", "r²SCAN single point with band energies (8 atoms, 200 k-points, bands at 18 k-points, spin-polarised): 21 s on 4 vCPUs (AMD EPYC).", "PBE0 single point with band energies (8 atoms, 32 k-points, bands at 3 k-points, spin-polarised): 2.1 min on 16 vCPUs (Intel Xeon).", "Together these used 7.8 vCPU-hours."]}}